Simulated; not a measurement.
{"formula": "AgAu2GaTe4", "space_group": "I-42m", "property": "band gap", "method": {"name": "HSE06, without phonons or spin–orbit coupling", "program": "dft", "known_error": "In our tests HSE06 closed several narrow gaps, of up to 0.3 eV, and an optical one of 0.75 eV. A zero can also be false where the real crystal has a lower symmetry."}, "notes": ["The calculation keeps the crystal's symmetry, so it could miss a gap that needs orbitals or charges to order, or atoms to pair."], "values": {"band_gap_eV": 0.0, "band_gap_with_spin_orbit_eV": null}, "structure": {"cell": {"a": 6.175, "c": 12.471}, "sites": [["Ag", "2a", 0, 0, 0], ["Au", "4d", 0, 0.5, 0.25], ["Ga", "2b", 0, 0, 0.5], ["Te", "8i", 0.2436, 0.2436, 0.3758]], "relaxed_in": "r²SCAN+rVV10", "starting_structure": "a calculated one from the Alexandria database"}, "ground_state": {"method": "r²SCAN+rVV10", "program": "dft", "energy_above_hull_meV_per_atom": 101, "band_gap_eV": 0.0, "band_gap_with_spin_orbit_eV": 0.0, "magnetic_order": "none"}, "notes_on_the_results": {"notes": ["HSE06 with spin–orbit coupling wasn't run, since so plain a metal would have no gap with it either."]}, "run_times": {"this_property": ["HSE06 single point with band energies (8 atoms, 75 k-points, bands at 7 k-points): 30 s on 16 vCPUs (AMD EPYC).", "HSE06 single point (8 atoms, 75 k-points): 28 s on 16 vCPUs (AMD EPYC).", "Together these used 15 vCPU-minutes."]}}